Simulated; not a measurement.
{"film": "amorphous In–Ga–Zn oxide (In:Ga:Zn = 1:1:4)", "defect": "none", "method": "Plane-wave PAW DFT in VASP 6.6.1, with the potentials In_d, Ga_d_GW, Zn, O and H, at 450 eV, in a periodic amorphous cell of about 72 metal atoms, made self-consistent at the one k-point (¼, ¼, ¼). Each run begins with a rough one in PBEsol, which in a charged cell gives a BRMIX warning, as it starts from neutral atoms. Every run is a single point at a structure that r²SCAN relaxed in our DFT code, in a cell that a learned potential had quenched. The O K edge is the absorption of X-rays by one O's 1s electron, in the dipole approximation, as the mean of three polarisations. The cell is made self-consistent, without spin, with a whole 1s electron or half of one taken from that O and from the cell, in the meta-GGA r²SCAN or LAK. With that density held, the empty levels are found at four special k-points. A line's energy is its level, plus the cost in total energy of the whole hole in the same functional, plus one constant for each method, which puts crystalline ZnO's highest peak at 537.6 eV, the median of seven published spectra, which span 1.1 eV. Lines are Gaussians, 1 eV wide at half height, and there are no vibrations or excitations of a second electron. Everything is for 528 to 548 eV. The edge is where the cross-section first reaches 0.25 Mb, the mean energy is weighted by it, and a peak is a maximum that stands out by 3% of the highest. An initial-state shift is the depth of r²SCAN's 1s level with no hole, less the mean in the perfect cell. The O were drawn at random. In, Ga and Zn count as bonded to O within 2.65, 2.35 and 2.5 Å, and to H within 2.45, 2.2 and 2.25, and H to O within 1.3.", "film's_making": "The film is modelled by 6 cubic, periodic and stoichiometric cells of 156 atoms, with no surface and no hydrogen of their own. A learned potential cooled each from a melt, at 10 K/ps from 1,900 to 700 K, at no pressure. 2 more of this film's cells were dropped for beginning to crystallise. r²SCAN relaxed the cells to zero pressure, though a cube keeps a shear stress of about 1 GPa, and aged them: it put a vacancy (neutral, and +2) or a proton at each O, or a hydride beside each metal atom, relaxed, undid that and relaxed again, and kept any form that was over 0.04 eV lower with no O–O or metal–metal bond. A wider search can still find lower ones. A sputtered or ALD film isn't made so, and its structure may differ.", "known_errors": "At three sites in r²SCAN with a whole hole, a 3×3×3 mesh in place of the four k-points changed the cross-section by 1% on average, and moved the edge and peaks by at most 0.1 eV, though a faint peak can come or go. No larger cell was tried, and no second code has repeated a spectrum.", "lab_check": "Six measured peaks of crystalline β-Ga₂O₃, In₂O₃ and Mg(OH)₂ were compared with our nearest ones. On the scale that we had fixed beforehand, from the highest peaks of ZnO and MgO, r²SCAN's with a whole hole were 1.0 eV off on average, or 30% of the peaks' spacing, which misses our bar of 15%. That matched different peaks of MgO, so after seeing the spectra we set the scale here on ZnO alone. On it the miss is 0.5 eV (15%) with a whole hole in either functional, which is no fresh test. Half a hole does as well on the oxides, but gives no separate first peak in the hydroxide. The heights weren't checked, and we found no measured spectrum of a film like these or of a defect.", "series": "O K edges: perfect cells of amorphous In–Ga–Zn oxide (In:Ga:Zn = 1:1:4)", "cell": {"name": "cell 5", "atoms": "In12 Ga12 Zn48 O84", "side_Å": 12.55, "film's_density_g/cm³": 5.7}, "atoms": [{"O": "atom 82", "neighbours_(and_how_many_O_each_metal_has)": "Zn at 1.96 Å (4 O), Zn at 2.00 Å (4 O), In at 2.13 Å (5 O), In at 2.19 Å (5 O)", "initial-state_shift_in_r²SCAN_eV": -0.14, "cross-section_in_Mb_at_every_0.5_eV_from_528_eV": {"r²SCAN, whole hole": "0.00 0.00 0.00 0.00 0.00 0.01 0.04 0.14 0.36 0.63 0.79 0.82 0.82 0.73 0.62 0.64 0.69 0.70 0.70 0.73 0.86 0.91 0.83 0.76 0.74 0.69 0.62 0.60 0.55 0.43 0.34 0.28 0.27 0.27 0.28 0.31 0.32 0.31 0.29 0.26 0.25"}, "peaks_in_eV_(and_Mb)": {"r²SCAN, whole hole": "533.9 (0.82), 538.4 (0.91), 546.0 (0.32)", "r²SCAN, half a hole": "533.7 (0.88), 538.5 (1.02), 545.7 (0.39)", "LAK, whole hole": "533.9 (0.82), 538.3 (0.89), 545.8 (0.32)"}, "edge_eV": {"r²SCAN, whole hole": 531.79, "r²SCAN, half a hole": 531.59, "LAK, whole hole": 531.73}, "mean_energy_eV": {"r²SCAN, whole hole": 538.49, "r²SCAN, half a hole": 538.73, "LAK, whole hole": 538.46}}, {"O": "atom 118", "neighbours_(and_how_many_O_each_metal_has)": "Ga at 1.81 Å (4 O), Zn at 1.95 Å (4 O), Zn at 1.95 Å (4 O)", "initial-state_shift_in_r²SCAN_eV": -0.44, "cross-section_in_Mb_at_every_0.5_eV_from_528_eV": {"r²SCAN, whole hole": "0.00 0.00 0.00 0.00 0.00 0.01 0.04 0.12 0.24 0.37 0.56 0.75 0.87 0.97 1.03 1.05 1.01 0.98 0.92 0.80 0.62 0.51 0.48 0.50 0.51 0.49 0.45 0.44 0.48 0.50 0.46 0.42 0.38 0.36 0.34 0.31 0.30 0.29 0.29 0.31 0.34"}, "peaks_in_eV_(and_Mb)": {"r²SCAN, whole hole": "535.4 (1.06), 539.8 (0.51), 542.4 (0.50)", "r²SCAN, half a hole": "536.8 (1.32), 542.2 (0.64)", "LAK, whole hole": "535.3 (1.03), 539.8 (0.50), 542.4 (0.48)"}, "edge_eV": {"r²SCAN, whole hole": 532.05, "r²SCAN, half a hole": 532.19, "LAK, whole hole": 532.03}, "mean_energy_eV": {"r²SCAN, whole hole": 538.48, "r²SCAN, half a hole": 538.83, "LAK, whole hole": 538.43}}, {"O": "atom 72", "neighbours_(and_how_many_O_each_metal_has)": "Ga at 1.83 Å (4 O), Zn at 1.93 Å (4 O), Zn at 1.94 Å (4 O)", "initial-state_shift_in_r²SCAN_eV": -0.24, "cross-section_in_Mb_at_every_0.5_eV_from_528_eV": {"r²SCAN, whole hole": "0.00 0.00 0.00 0.00 0.00 0.01 0.03 0.10 0.21 0.36 0.52 0.68 0.84 1.01 1.10 1.05 0.97 0.91 0.82 0.74 0.64 0.58 0.54 0.48 0.49 0.57 0.57 0.55 0.55 0.50 0.42 0.35 0.33 0.33 0.30 0.30 0.34 0.40 0.45 0.46 0.40"}, "peaks_in_eV_(and_Mb)": {"r²SCAN, whole hole": "535.0 (1.10), 540.7 (0.58), 547.3 (0.47)", "r²SCAN, half a hole": "535.8 (1.15), 541.9 (0.74), 547.1 (0.52)", "LAK, whole hole": "534.9 (1.10), 540.7 (0.56), 547.3 (0.45)"}, "edge_eV": {"r²SCAN, whole hole": 532.13, "r²SCAN, half a hole": 532.09, "LAK, whole hole": 532.1}, "mean_energy_eV": {"r²SCAN, whole hole": 538.75, "r²SCAN, half a hole": 539.07, "LAK, whole hole": 538.68}}, {"O": "atom 148", "neighbours_(and_how_many_O_each_metal_has)": "Ga at 1.85 Å (4 O), Zn at 1.89 Å (4 O), Zn at 1.92 Å (4 O)", "initial-state_shift_in_r²SCAN_eV": -0.28, "cross-section_in_Mb_at_every_0.5_eV_from_528_eV": {"r²SCAN, whole hole": "0.00 0.00 0.00 0.00 0.00 0.01 0.03 0.08 0.16 0.33 0.56 0.73 0.87 0.99 1.05 1.14 1.14 0.96 0.82 0.73 0.71 0.59 0.50 0.50 0.45 0.38 0.34 0.35 0.39 0.41 0.42 0.46 0.44 0.39 0.39 0.39 0.42 0.46 0.42 0.36 0.31"}, "peaks_in_eV_(and_Mb)": {"r²SCAN, whole hole": "535.7 (1.17), 543.6 (0.46), 546.5 (0.46)", "r²SCAN, half a hole": "535.9 (1.34), 543.3 (0.53), 546.2 (0.52)", "LAK, whole hole": "535.6 (1.10), 543.6 (0.43), 546.3 (0.46)"}, "edge_eV": {"r²SCAN, whole hole": 532.29, "r²SCAN, half a hole": 532.21, "LAK, whole hole": 532.21}, "mean_energy_eV": {"r²SCAN, whole hole": 538.71, "r²SCAN, half a hole": 539.01, "LAK, whole hole": 538.63}}, {"O": "atom 127", "neighbours_(and_how_many_O_each_metal_has)": "Ga at 1.86 Å (4 O), Zn at 2.07 Å (5 O), Zn at 2.09 Å (4 O), In at 2.25 Å (5 O)", "initial-state_shift_in_r²SCAN_eV": 0.05, "cross-section_in_Mb_at_every_0.5_eV_from_528_eV": {"r²SCAN, whole hole": "0.00 0.00 0.00 0.00 0.00 0.01 0.03 0.08 0.21 0.49 0.82 0.99 1.00 0.93 0.93 0.89 0.80 0.72 0.70 0.71 0.65 0.55 0.47 0.44 0.47 0.57 0.64 0.64 0.65 0.65 0.56 0.45 0.40 0.38 0.37 0.34 0.31 0.32 0.35 0.36 0.32"}, "peaks_in_eV_(and_Mb)": {"r²SCAN, whole hole": "533.8 (1.02), 542.2 (0.66), 547.2 (0.36)", "r²SCAN, half a hole": "535.2 (1.02), 537.3 (0.90), 542.0 (0.85), 546.8 (0.44)", "LAK, whole hole": "533.6 (0.99), 542.1 (0.65), 547.2 (0.36)"}, "edge_eV": {"r²SCAN, whole hole": 532.09, "r²SCAN, half a hole": 531.91, "LAK, whole hole": 532.01}, "mean_energy_eV": {"r²SCAN, whole hole": 538.68, "r²SCAN, half a hole": 538.92, "LAK, whole hole": 538.66}}, {"O": "atom 147", "neighbours_(and_how_many_O_each_metal_has)": "Zn at 1.84 Å (3 O), Zn at 1.96 Å (5 O), In at 2.13 Å (5 O)", "initial-state_shift_in_r²SCAN_eV": -0.13, "cross-section_in_Mb_at_every_0.5_eV_from_528_eV": {"r²SCAN, whole hole": "0.00 0.00 0.00 0.00 0.00 0.03 0.12 0.29 0.50 0.78 0.99 1.05 1.04 0.88 0.66 0.53 0.49 0.54 0.60 0.67 0.70 0.69 0.65 0.57 0.53 0.46 0.36 0.31 0.29 0.33 0.37 0.38 0.38 0.38 0.36 0.33 0.30 0.31 0.37 0.40 0.44"}, "peaks_in_eV_(and_Mb)": {"r²SCAN, whole hole": "533.7 (1.06), 538.0 (0.70), 543.6 (0.38)", "r²SCAN, half a hole": "533.8 (1.17), 538.5 (0.88), 542.9 (0.45)", "LAK, whole hole": "533.3 (1.06), 537.8 (0.67), 543.3 (0.37)"}, "edge_eV": {"r²SCAN, whole hole": 531.39, "r²SCAN, half a hole": 531.34, "LAK, whole hole": 531.31}, "mean_energy_eV": {"r²SCAN, whole hole": 538.22, "r²SCAN, half a hole": 538.37, "LAK, whole hole": 538.13}}, {"O": "atom 132", "neighbours_(and_how_many_O_each_metal_has)": "Ga at 1.85 Å (4 O), Zn at 1.91 Å (4 O), In at 2.11 Å (5 O)", "initial-state_shift_in_r²SCAN_eV": -0.46, "cross-section_in_Mb_at_every_0.5_eV_from_528_eV": {"r²SCAN, whole hole": "0.00 0.00 0.00 0.00 0.00 0.02 0.05 0.13 0.28 0.49 0.69 0.83 0.90 0.86 0.77 0.70 0.70 0.75 0.79 0.79 0.73 0.62 0.59 0.63 0.60 0.54 0.54 0.54 0.48 0.40 0.35 0.35 0.38 0.40 0.41 0.39 0.36 0.37 0.39 0.39 0.39"}, "peaks_in_eV_(and_Mb)": {"r²SCAN, whole hole": "534.0 (0.90), 537.2 (0.79), 539.6 (0.63), 544.9 (0.41)", "r²SCAN, half a hole": "537.1 (0.95), 539.3 (0.81), 544.4 (0.49)", "LAK, whole hole": "533.9 (0.88), 537.2 (0.76), 539.5 (0.60), 544.9 (0.40)"}, "edge_eV": {"r²SCAN, whole hole": 531.92, "r²SCAN, half a hole": 531.8, "LAK, whole hole": 531.8}, "mean_energy_eV": {"r²SCAN, whole hole": 538.76, "r²SCAN, half a hole": 539.0, "LAK, whole hole": 538.69}}, {"O": "atom 101", "neighbours_(and_how_many_O_each_metal_has)": "Ga at 1.85 Å (4 O), Zn at 1.93 Å (5 O), Zn at 1.93 Å (4 O)", "initial-state_shift_in_r²SCAN_eV": 0.08, "cross-section_in_Mb_at_every_0.5_eV_from_528_eV": {"r²SCAN, whole hole": "0.00 0.00 0.00 0.00 0.00 0.00 0.02 0.05 0.13 0.29 0.56 0.84 1.03 1.08 1.10 1.09 0.98 0.92 0.95 0.85 0.69 0.57 0.47 0.45 0.51 0.48 0.38 0.33 0.32 0.31 0.32 0.35 0.34 0.33 0.36 0.38 0.36 0.34 0.34 0.37 0.43"}, "peaks_in_eV_(and_Mb)": {"r²SCAN, whole hole": "535.2 (1.10), 536.9 (0.95), 540.1 (0.52), 545.5 (0.38)", "r²SCAN, half a hole": "535.3 (1.18), 537.0 (1.24), 539.8 (0.73), 545.0 (0.43)", "LAK, whole hole": "534.5 (1.09), 540.1 (0.50), 545.5 (0.37)"}, "edge_eV": {"r²SCAN, whole hole": 532.4, "r²SCAN, half a hole": 532.34, "LAK, whole hole": 532.32}, "mean_energy_eV": {"r²SCAN, whole hole": 538.46, "r²SCAN, half a hole": 538.75, "LAK, whole hole": 538.39}}], "mean_spectrum_of_those_atoms": {"cross-section_in_Mb_at_every_0.5_eV_from_528_eV": {"r²SCAN, whole hole": "0.00 0.00 0.00 0.00 0.00 0.01 0.05 0.12 0.26 0.47 0.69 0.84 0.92 0.93 0.91 0.89 0.85 0.81 0.79 0.75 0.70 0.63 0.57 0.54 0.54 0.52 0.49 0.47 0.46 0.44 0.41 0.38 0.37 0.35 0.35 0.34 0.34 0.35 0.36 0.36 0.36", "r²SCAN, half a hole": "0.00 0.00 0.00 0.00 0.01 0.03 0.08 0.16 0.28 0.44 0.60 0.75 0.84 0.87 0.93 0.98 0.98 0.99 1.00 0.95 0.86 0.78 0.74 0.72 0.70 0.65 0.61 0.61 0.60 0.55 0.50 0.46 0.45 0.44 0.42 0.40 0.40 0.41 0.41 0.40 0.40", "LAK, whole hole": "0.00 0.00 0.00 0.00 0.00 0.02 0.05 0.14 0.29 0.51 0.71 0.84 0.92 0.91 0.88 0.85 0.80 0.78 0.76 0.72 0.67 0.60 0.54 0.52 0.51 0.50 0.48 0.46 0.45 0.43 0.39 0.37 0.35 0.35 0.34 0.34 0.33 0.35 0.36 0.35 0.35"}, "peaks_in_eV_(and_Mb)": {"r²SCAN, whole hole": "534.3 (0.94)", "r²SCAN, half a hole": "536.8 (1.00)", "LAK, whole hole": "534.2 (0.92)"}, "edge_eV": {"r²SCAN, whole hole": 531.97, "r²SCAN, half a hole": 531.88, "LAK, whole hole": 531.89}, "mean_energy_eV": {"r²SCAN, whole hole": 538.57, "r²SCAN, half a hole": 538.84, "LAK, whole hole": 538.51}}, "run_times": ["r²SCAN ground state, with core levels and field gradients, in VASP (156 atoms): 602 s on 16 vCPUs (AMD EPYC).", "r²SCAN single point with a core hole, and its absorption at that density, in VASP, 8 runs (156 atoms): 1,716 to 2,188 s each on 16 vCPUs (AMD EPYC, Intel Xeon).", "r²SCAN single point with half a core hole, and its absorption at that density, in VASP, 8 runs (156 atoms): 1,637 to 3,178 s each on 16 vCPUs (AMD EPYC, Intel Xeon).", "LAK single point with a core hole, and its absorption at that density, in VASP, 8 runs (156 atoms): 1,519 to 10,361 s each on 16 vCPUs (AMD EPYC, Intel Xeon).", "LAK ground state, with core levels and field gradients, in VASP (156 atoms): 857 s on 16 vCPUs (AMD EPYC)."]}